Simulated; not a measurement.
{"formula": "Sr2Co(BO3)2", "space_group": "C2/m", "property": "electronic permittivity and Born charges", "method": {"name": "HSE06 perturbation theory, with the ions held, on the structure from r²SCAN+U (U = 2.3 eV on Co), in its magnetic order and averaged over that order's domains", "program": "dft", "known_error": "In our tests of HSE06 on 15 magnetic insulators, beside four in which it gave no value or didn't finish, the electronic permittivity was typically 6% from the measured one, and no crystal's mean error was much over 10%, except in two compounds of Eu, whose values were 20 and 51% too high."}, "notes": ["The indices and the reflectance, at normal incidence, hold well below the gap and above the vibrations, and the polarisability is by Clausius and Mossotti's relation. A single permittivity is a mean over directions, and the single index and the reflectance follow from the mean electronic permittivity. The principal indices are listed lowest first, and the birefringence is their spread.", "Tensors have x along a and y in the plane of a and b, and a Born tensor is that of the atom at its site's listed position, with a row for each direction of the field. An element's sites are numbered in the structure's order.", "The structure's stability wasn't tested in HSE06.", "The remaining notes are on the crystal's structure and ground state.", "In our tests on oxides, the gap in r²SCAN with a U missed measured ones by 0.5 eV on average, and was about as often too wide as too narrow.", "r²SCAN+U can choose the wrong magnetic order, or give one to a crystal that really has none."], "structure": {"cell": {"a": 9.06, "b": 5.142, "c": 6.119, "beta": 118.12}, "sites": [["Sr", "4i", 0.2077, 0, 0.6862], ["Co", "2a", 0, 0, 0], ["B", "4i", 0.4407, 0, 0.2377], ["O", "4i", 0.2721, 0, 0.1599], ["O", "8j", 0.0285, 0.269, 0.2752]], "relaxed_in": "r²SCAN+U (U = 2.3 eV on Co)", "starting_structure": "a calculated one from the Open Quantum Materials Database"}, "values": {"electronic_permittivity": 3.16, "refractive_index": 1.78, "principal_refractive_indices": [1.719, 1.801, 1.808], "birefringence": 0.089, "reflectance_below_the_gap": 0.078, "electronic_polarisability_Å3_per_formula_unit": 12.5, "electronic_permittivity_tensor": [[3.26, 0, 0.06], [0, 3.24, 0], [0.06, 0, 2.97]], "born_charges_e": [{"site": "Sr", "mean": 2.54, "tensor": [[2.6, 0, 0.01], [0, 2.57, 0], [-0.02, 0, 2.46]]}, {"site": "Co", "mean": 2.26, "tensor": [[2.38, 0, -0.07], [0, 2.31, 0], [0.02, 0, 2.1]]}, {"site": "B", "mean": 2.08, "tensor": [[2.64, 0, 0.65], [0, 2.79, 0], [0.54, 0, 0.81]]}, {"site": "O1", "mean": -1.89, "tensor": [[-2.61, 0, -0.54], [0, -1.62, 0], [-0.45, 0, -1.43]]}, {"site": "O2", "mean": -1.93, "tensor": [[-1.91, 0.38, -0.04], [0.37, -2.45, 0], [-0.04, 0.03, -1.44]]}]}, "ground_state": {"method": "r²SCAN+U", "program": "dft", "energy_above_hull_meV_per_atom": 0, "magnetic_order": "antiferromagnetic"}, "run_times": {"this_property": ["HSE06 single point (22 atoms, 12 k-points, spin-polarised): 4.8 min on 16 vCPUs (AMD EPYC).", "HSE06 DFPT permittivity and Born charges with their ground state (22 atoms, 12 k-points, spin-polarised): 6.7 min on 16 vCPUs (AMD EPYC).", "Together these used 3.1 vCPU-hours."]}}